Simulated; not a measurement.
{"formula": "Ag5AsO6", "space_group": "C2/m", "property": "band gap", "method": {"name": "HSE06, without phonons or spin–orbit coupling", "program": "dft", "known_error": "In our tests HSE06 closed several narrow gaps, of up to 0.3 eV, and an optical one of 0.75 eV. A zero can also be false where the real crystal has a lower symmetry."}, "notes": ["The calculation keeps the crystal's symmetry, so it could miss a gap that needs orbitals or charges to order, or atoms to pair."], "caution": "The crystal's structure or ground state is in some doubt; see the notes after the results.", "structure": {"cell": {"a": 5.864, "b": 9.825, "c": 5.809, "beta": 114.82}, "sites": [["Ag", "2a", 0, 0, 0], ["Ag", "4g", 0, 0.3431, 0], ["Ag", "4h", 0, 0.1762, 0.5], ["As", "2d", 0, 0.5, 0.5], ["O", "4i", 0.2737, 0, 0.6451], ["O", "8j", 0.1892, 0.3666, 0.7286]], "relaxed_in": "r²SCAN", "starting_structure": "a calculated one from the Alexandria database"}, "values": {"band_gap_eV": 0.0}, "ground_state": {"method": "r²SCAN", "program": "dft", "energy_above_hull_meV_per_atom": 72, "band_gap_eV": 0.0, "magnetic_order": "none"}, "notes_on_the_results": {"notes": ["The remaining notes are on the crystal's structure and ground state.", "By the formula's charges, there are holes on its Ag or its anions, which r²SCAN may spread too far. So the real crystal may have moments or a gap, as most other salts with such holes do in our calculations."]}, "run_times": {"this_property": ["HSE06 single point with band energies (12 atoms, 5×5×5 k-mesh, bands at 13 k-points): 28 s on 16 vCPUs (AMD EPYC).", "HSE06 single point (12 atoms, 5×5×5 k-mesh): 23 s on 16 vCPUs (AMD EPYC).", "Together these used 14 vCPU-minutes."]}}